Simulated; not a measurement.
{"formula": "C15H13ClN2O2S", "space_group": "P-1", "property": "point defect", "of": {"defect": "S vacancy"}, "method": {"name": "HSE06 supercell at one k-point, with the atoms held where r²SCAN+rVV10 left them after a search in PBEsol, and corrected for its size", "program": "VASP 6.6.1, with our DFT code for the band gap and the permittivities, and pydefect 0.10.1 for the correction", "known_error": "Seven anion vacancies' levels were 0.5 eV from measured ones on average."}, "notes": ["Charges from +2 to −2 were calculated, in a supercell of 136 atoms whose images lie 11.3 Å apart. There, at one mean-value k-point, away from Γ, VASP relaxed seven defect structures with PBEsol, and then, with r²SCAN+rVV10, the best at each charge that the defect held. A relaxation stops, often at its first step in the second functional, once it is predicted to gain under 4 meV more in the first or 8 meV in the second, and that gain is counted. One that runs out of steps may have up to 50 meV left. The size correction (after Kumagai and Oba) uses a static permittivity of 2.9 to 4.2 by axis.", "The remaining notes are on the crystal's structure and ground state.", "In a crystal of molecules, the gap in r²SCAN+rVV10 was typically 35 to 45% narrower than by G₀W₀ in our tests."], "caution": "Some of these results are doubtful; see the notes after them.", "values": {"host_band_gap_eV": 3.06, "stable_charges": [0], "transition_levels": []}, "structure": {"cell": {"a": 6.081, "b": 9.97, "c": 11.435, "alpha": 93.91, "beta": 93.88, "gamma": 93.91}, "sites": [["C", "2i", 0.0003, 0.3663, 0.3024], ["C", "2i", 0.001, 0.6531, 0.095], ["C", "2i", 0.0222, 0.7863, 0.2815], ["C", "2i", 0.0585, 0.8861, 0.8179], ["C", "2i", 0.0874, 0.3122, 0.7986], ["C", "2i", 0.1236, 0.2, 0.1644], ["C", "2i", 0.1565, 0.3284, 0.2242], ["C", "2i", 0.1807, 0.7197, 0.6788], ["C", "2i", 0.2041, 0.7128, 0.0706], ["C", "2i", 0.2104, 0.8461, 0.7394], ["C", "2i", 0.2246, 0.8461, 0.2544], ["C", "2i", 0.2447, 0.9888, 0.4296], ["C", "2i", 0.318, 0.8081, 0.1502], ["C", "2i", 0.3467, 0.4242, 0.205], ["C", "2i", 0.3877, 0.405, 0.6821], ["H", "2i", 0.0198, 0.4657, 0.3484], ["H", "2i", 0.0503, 0.1862, 0.6378], ["H", "2i", 0.0921, 0.419, 0.9679], ["H", "2i", 0.0786, 0.9844, 0.8653], ["H", "2i", 0.0845, 0.0281, 0.4081], ["H", "2i", 0.2246, 0.9068, 0.4879], ["H", "2i", 0.2762, 0.6839, -0.0108], ["H", "2i", 0.2967, 0.6883, 0.6161], ["H", "2i", 0.3515, 0.9145, 0.7258], ["H", "2i", 0.3561, 0.0698, 0.4729], ["H", "2i", 0.3705, 0.4806, 0.3828], ["H", "2i", 0.3649, 0.4378, 0.8533], ["H", "2i", 0.4776, 0.8549, 0.1334], ["O", "2i", 0.3418, 0.9443, 0.3256], ["O", "2i", 0.4256, 0.4325, 0.1096], ["N", "2i", 0.2894, 0.3823, 0.7807], ["N", "2i", 0.4265, 0.5045, 0.304], ["S", "2i", 0.3069, 0.341, 0.5452], ["Cl", "2i", 0.3107, 0.1398, 0.0699]], "relaxed_in": "r²SCAN+rVV10", "starting_structure": "a measured one from the Crystallography Open Database"}, "ground_state": {"method": "r²SCAN+rVV10", "program": "our DFT code", "energy_above_hull_meV_per_atom": 250, "magnetic_order": "none"}, "notes_on_the_results": {"notes": ["VASP then ran HSE06 on two of the defect's structures and on the perfect cell, with the atoms held. Those are the states that were stable in r²SCAN or might become so, and the hybrid hasn't tested any other charge. The valence-band top is the perfect cell's highest level, moved by r²SCAN's step from its k-point to the true top, and the gap of 3.1 eV is HSE06's by our DFT code.", "The defect is neutral at every Fermi level, with no level found in the gap. No positive state was found to be stable in the gap (though the crossing (+1/0) lies only 0.28 eV inside the valence band). No negative state was found to be stable in the gap.", "Counting from the valence-band top, the study from r²SCAN+rVV10's energies, in the same gap, has no level in the gap.", "At a charge of 0, its nearest C (at first 1.68 Å away) moves by under 0.05 Å on average.", "At a charge of +1, HSE06 leaves a force of 2.3 eV/Å, net of any in the perfect cell, on an atom of a localised state that misses being stable by 0.28 eV, so that state might gain up to some tenths of an eV by relaxing.", "HSE06 often makes so wide a gap too narrow, by a few tenths of an eV or, in the widest, by over 2 eV, so levels may lie further from one edge or both than is given, and one just inside the true gap may be missed."]}, "run_times": {"this_property": ["Our DFT code, r²SCAN single point, 2 runs (68 atoms): 10 s (16 k-points) and 32 s (60 k-points) on 16 vCPUs (Intel Xeon).", "Our DFT code, r²SCAN single point with band energies, 3 runs (68 atoms): from 11 s (32 k-points, bands at 4 k-points) to 22 s (16 k-points, bands at 86 k-points) on 16 vCPUs (AMD EPYC), summing to 47 s.", "Our DFT code, HSE06 single point with band energies (68 atoms, 16 k-points, bands at 1 k-point): 6.8 min on 32 vCPUs (Intel Xeon).", "Our DFT code, r²SCAN DFPT Γ-point phonons, permittivity and Born charges with their ground state (68 atoms, 24 k-points, further k-points of its own for the field's response): 5.5 min on 16 vCPUs (Intel Xeon).", "pydefect, finite-size charge corrections, 8 runs: 2 to 3 s each on 4 vCPUs, summing to 21 s.", "Its runs, timed or not, include those on the perfect crystal, and the semilocal search for the defect's structures."]}}